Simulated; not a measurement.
{"formula": "FrTlS", "space_group": "Pnma", "property": "electric field gradients and quadrupole couplings", "method": {"name": "r²SCAN+rVV10", "program": "dft", "known_error": "In our tests on 74 crystals, 83 quadrupole couplings of various elements lay typically 10% from the measured ones, and within 25% four times in five, though small ones can be far off."}, "notes": ["The gradients are for atoms at rest. Vzz is the tensor's principal value of largest size. A coupling is the size of eQVzz/h, for the isotope's tabulated quadrupole moment Q (Stone, IAEA, INDC(NDS)-0833, 2021).", "Spin–orbit coupling is left out, which can move the gradients at and beside Tl. In our tests it moved some heavy elements' by next to nothing, and Bi's in Bi₂Se₃ by over half.", "We haven't compared a gradient at Fr and Tl with measurement, so the known error doesn't cover it.", "The remaining notes are on the crystal's structure and ground state.", "Nearly all the compounds of Fr from which the hull is built are copies of like elements' compounds, so a missing competing phase is likelier than usual.", "The gap in r²SCAN+rVV10 is typically 20 to 30% too narrow, by our tests."], "caution": "Some of these results are doubtful; see the notes after them.", "values": {"sites": {"Fr": {"Vzz_1e21_V_per_m2": 18.3, "asymmetry": 0.93}, "Tl": {"Vzz_1e21_V_per_m2": -12.6, "asymmetry": 0.26}, "S": {"Vzz_1e21_V_per_m2": -2.55, "asymmetry": 0.03, "Vzz_axis": "at 58° to its shortest bond (to Tl)", "isotope": "33S", "quadrupole_coupling_size_MHz": 4.27, "highest_NQR_line_MHz": 2.14}}}, "structure": {"cell": {"a": 8.285, "b": 4.257, "c": 12.365}, "sites": [["Fr", "4c", 0.0242, 0.25, 0.1987], ["Tl", "4c", 0.3204, 0.25, 0.9515], ["S", "4c", 0.1539, 0.25, 0.6028]], "relaxed_in": "r²SCAN+rVV10", "starting_structure": "a guess, made by putting other elements into another crystal's structure, with its cell estimated from like compounds, by learned potentials and a fit to DFT's volumes"}, "ground_state": {"method": "r²SCAN+rVV10", "program": "dft", "energy_above_hull_meV_per_atom": 0, "magnetic_order": "none"}, "notes_on_the_results": {"notes": ["Among the atoms of S, Vzz lies along 2 different directions.", "By Löwdin's projections, S's p orbital along the axis of Vzz holds 1.67 electrons, and the two across it 1.60 each on average. These counts move charge from anions to cations, so they compare only between sites with like neighbours, and to about 0.03 electron. In our tests an imbalance of under 0.2 electron followed the gradient poorly.", "Where the asymmetry is near 1, Vzz's sign and axis say little."]}, "run_times": {"this_property": ["r²SCAN+rVV10 single point with electric field gradients (12 atoms, 135 k-points): 23 s on 16 vCPUs (Intel Xeon).", "r²SCAN+rVV10 single point (12 atoms, 135 k-points): 18 s on 16 vCPUs (AMD EPYC).", "Together these used 11 vCPU-minutes."]}}